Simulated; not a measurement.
{"formula": "In4GeSb2Te", "space_group": "I-42m", "property": "vacancy", "of": {"defect": "Ge vacancy", "charge": 0}, "method": {"name": "r²SCAN+rVV10 supercell, relaxed in a fixed cell", "program": "dft", "known_error": "In 25 pure metals the vacancy's energy was 0.3 eV from the measured one on average and up to 1.1 eV off, and five vacancies other than O's in compounds with a gap were 0.2 to 1.1 eV too low; no alloy or metallic compound was checked, and of magnetic compounds only two oxides, whose O vacancies were 0.3 and 0.9 eV too high."}, "notes": ["It is in a supercell of 64 atoms that repeats every 12.9 Å.", "Only the neutral defect was calculated, though in a crystal with a gap a charged one may cost less.", "The values leave out spin–orbit coupling.", "The remaining notes are on the crystal's structure and ground state.", "Without spin–orbit coupling, a narrow gap in r²SCAN+rVV10 of a compound of Sb, Te, Hg or Tl can be too wide as well as too narrow.", "With spin–orbit coupling a gap in r²SCAN+rVV10 is usually too narrow, so it needn't be nearer the real one than the gap without."], "caution": "Some of these results are doubtful; see the notes after them.", "structure": {"cell": {"a": 6.442, "c": 12.903}, "sites": [["In", "8i", 0.2283, 0.2283, 0.1225], ["Ge", "2a", 0, 0, 0], ["Sb", "4d", 0, 0.5, 0.25], ["Te", "2b", 0, 0, 0.5]], "relaxed_in": "r²SCAN+rVV10", "starting_structure": "a calculated one from the Materials Project"}, "values": {"formation_energy_with_its_atom_put_in_its_element_eV": 1.92, "the_same_with_no_atom_moved_eV": 2.34, "element_as": "Ge (space group Fd-3m)", "change_of_net_moment_muB": 0.0}, "ground_state": {"method": "r²SCAN+rVV10", "program": "dft", "energy_above_hull_meV_per_atom": 6, "magnetic_order": "none"}, "notes_on_the_results": {"notes": ["The energy with no atom moved is rough, since it adds the gain by relaxing as found on the relaxation's coarser k-points. In the unrelaxed cell, electrons or holes crowd the bands, for which our own rough estimate has taken 0.44 eV off. Without such corrections, relaxing gains 0.86 eV.", "Relaxing moves the nearest atoms: 4 In by 0.49 Å inwards. The distances that shorten by 0.4 Å or more, to under 3.6 Å, are 4 In–In from 4.32 to 3.35 Å.", "The crystal's gap in r²SCAN+rVV10 is 0.14 eV, and the vacancy leaves no level deep in it, and no free electrons or holes. Its filled levels lie in the valence band or near it, so any electrons that it frees lie that low, which doesn't rule out a deep donor.", "The final run's finer k-points raised the vacancy's energy by 0.08 eV, which is included. A learned potential (PET-OMat) gave DFT its first guess, and found no other low minimum by pushing the atoms around this vacancy. From the undistorted crystal, DFT reached the same energy.", "The crystal lies above a mixture that has elemental Ge, so Ge's chemical potential in it may be above the element's, which would raise the energy by as much."]}, "run_times": {"this_property": ["The learned potential PET-OMat, relaxations of a supercell with a vacancy (63 atoms, 1 defect position): 29 s on 16 vCPUs (AMD EPYC).", "r²SCAN+rVV10 relaxation in a fixed cell, 3 runs (9 k-points): from 42 s (64 atoms, 4 steps) to 58 s (63 atoms, 6 steps) on 16 vCPUs (AMD EPYC), summing to 2.5 min.", "r²SCAN+rVV10 single point, 6 runs (63 atoms): from 20 s (9 k-points) to 54 s (9 k-points, spin-polarised) on 16 vCPUs (AMD EPYC), summing to 4.3 min.", "r²SCAN+rVV10 single point, 2 runs (8 atoms): 12 s (72 k-points) and 15 s (128 k-points) on 4 vCPUs (AMD EPYC).", "Together these used 2.0 vCPU-hours.", "Its runs, timed or not, include those on the perfect crystal, but not any shared ones behind its element's energy."]}}